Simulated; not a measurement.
{"formula": "La2RhSn4", "space_group": "Amm2", "property": "electric field gradients and quadrupole couplings", "method": {"name": "r²SCAN", "program": "dft", "known_error": "In our tests on 74 crystals, 83 quadrupole couplings of various elements lay typically 10% from the measured ones, and within 25% four times in five, though small ones can be far off."}, "notes": ["The gradients are for atoms at rest. Vzz is the tensor's principal value of largest size. A coupling is the size of eQVzz/h, for the isotope's tabulated quadrupole moment Q (Stone, IAEA, INDC(NDS)-0833, 2021). A site's number counts its element's sites in the structure's order.", "Spin–orbit coupling is left out, which can move the gradients at and beside Sn. In our tests it moved some heavy elements' by next to nothing, and Bi's in Bi₂Se₃ by over half."], "caution": "Some of these results are doubtful; see the notes after them.", "structure": {"cell": {"a": 4.579, "b": 4.625, "c": 17.911}, "sites": [["La", "2a", 0, 0, 0], ["La", "2b", 0.5, 0, 0.2133], ["Rh", "2a", 0, 0, 0.7951], ["Sn", "2a", 0, 0, 0.366], ["Sn", "2a", 0, 0, 0.6513], ["Sn", "2b", 0.5, 0, 0.5475], ["Sn", "2b", 0.5, 0, 0.8655]], "relaxed_in": "r²SCAN", "starting_structure": "a calculated one, made by putting other elements into a structure from the Materials Project or the Crystallography Open Database and relaxing it with the learned potential PET-OMat"}, "values": {"sites": {"La1": {"Vzz_1e21_V_per_m2": -1.6, "asymmetry": 0.78, "Vzz_axis": "along a", "isotope": "139La", "quadrupole_coupling_size_MHz": 7.99, "highest_NQR_line_MHz": 1.6}, "La2": {"Vzz_1e21_V_per_m2": 3.72, "asymmetry": 0.5, "Vzz_axis": "along c", "isotope": "139La", "quadrupole_coupling_size_MHz": 18.5, "highest_NQR_line_MHz": 3.87}, "Rh": {"Vzz_1e21_V_per_m2": -1.17, "asymmetry": 0.19}, "Sn1": {"Vzz_1e21_V_per_m2": 25.5, "asymmetry": 0.4}, "Sn2": {"Vzz_1e21_V_per_m2": 8.59, "asymmetry": 0.47}, "Sn3": {"Vzz_1e21_V_per_m2": -17.2, "asymmetry": 0.36}, "Sn4": {"Vzz_1e21_V_per_m2": 27.7, "asymmetry": 0.23}}}, "ground_state": {"method": "r²SCAN", "program": "dft", "energy_above_hull_meV_per_atom": 29, "magnetic_order": "none"}, "notes_on_the_results": {"notes": ["At Rh, Sn1, Sn2, Sn3 and Sn4, a coarser mesh of k-points may change the gradient by up to a quarter, or by 0.04 × 10²¹ V/m² where it is small.", "The remaining notes are on the crystal's structure and ground state.", "The crystal lies 29 meV per atom above another structure of this formula, one built by analogy in space group Pnma."]}, "run_times": {"this_property": ["r²SCAN single point with electric field gradients, 2 runs (7 atoms): 19 s (1,008 k-points) and 33 s (2,160 k-points) on 16 vCPUs (AMD EPYC)."]}}